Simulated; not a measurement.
{"series": "RhCp(CO)2* + H* → Rh(CO)2* + CpH* (CpH is cyclopentadiene, C5H6) (Cp is cyclopentadienyl, C5H5), on the clean faces of conductors", "what_changes": "the face", "about": "These values are gathered from the members' own records, and the series may have further members that aren't given here. A pair of members is compared in the methods that have both. The methods disagree on it if two put it in opposite orders, each by more than any stated margin, and it's otherwise too close to tell if one is within that margin. Signs are counted likewise. A percentage is null where the mean size is within the margin. Agreement between methods doesn't show that they're right.", "quantities": [{"quantity": "the reaction's energy, in eV", "methods_and_checks": ["Plane-wave PAW DFT. rev-vdW-DF2 made the structures and vibrations, from starts that learned potentials proposed, and r²SCAN+rVV10, optB88-vdW and RPBE are single points on those structures. optB88-vdW is close kin to rev-vdW-DF2, so their agreement shows little, and RPBE has no dispersion, so it binds large fragments too weakly. A star marks what is adsorbed. Each fragment is alone in its cell on a clean face, where a film that grows is crowded and rough. Energies are electronic, with no zero-point energy unless they say so. Against 9 binding energies of H, O and small molecules on Ru, Rh and Ir, derived from measurements, the mean absolute error was 0.33 eV (29% of the mean size) in rev-vdW-DF2, 0.49 (43%) in r²SCAN+rVV10, 0.33 (29%) in optB88-vdW and 0.29 (25%) in RPBE. In rev-vdW-DF2, all of them were too strong. RPBE's error is mostly that of NH₃ and two alkanes, which it binds too weakly or not at all. In rev-vdW-DF2, 7 differences between them of over 0.2 eV (0.61 on average) were 25% off, and 100% had the right sign. So rev-vdW-DF2 missed our pass mark (0.2 eV and 25%, with differences under 50% off and 85% right in sign). Trends between faces are barely tested. No measured case had a halogen, a precursor or a large ligand, or was on Mo or a compound. In all 26 whole reactions that were checked against tabulated enthalpies (of metal halides, carbonyls and RuO₄), all four methods put the way from the gaseous precursor to the film too far uphill, by a mean 1.6 to 1.9 eV a molecule (47% to 57% of the mean size). Their spread doesn't show this error, and how it's shared among the steps is unknown."], "members": [{"member": "MnP-type RhSi(011)", "rev-vdW-DF2": -1.43, "r²SCAN+rVV10": -1.47, "optB88-vdW": -1.36, "RPBE": -1.25}, {"member": "Rh(100)", "note": "RhCp(CO)2* has a ring that lies on the slab, and holds its Rh by only one carbon, so it's well on the way to splitting.", "rev-vdW-DF2": -0.08, "r²SCAN+rVV10": -0.03, "optB88-vdW": -0.2, "RPBE": -0.45}, {"member": "Rh(111)", "note": "Rh(CO)2* has a ligand that touches its Rh only by another atom than the usual C, which is 2.59 Å away.", "rev-vdW-DF2": -0.21, "r²SCAN+rVV10": -0.32, "optB88-vdW": -0.14, "RPBE": 0.29}, {"member": "Rh(211)", "note": "RhCp(CO)2* is 0.55 eV higher in rev-vdW-DF2 in the lowest pose found with no bond past the usual limit.", "rev-vdW-DF2": 0.14, "r²SCAN+rVV10": 0.18, "optB88-vdW": 0.05, "RPBE": -0.11}, {"member": "RhAl(110)", "rev-vdW-DF2": -0.46, "r²SCAN+rVV10": -0.45, "RPBE": -0.27}]}, {"quantity": "the barrier, as the rise from the reactants to the highest of them, the top and the products, in eV", "methods_and_checks": ["Plane-wave PAW DFT. rev-vdW-DF2 made the structures and vibrations, from starts that learned potentials proposed, and r²SCAN+rVV10, optB88-vdW and RPBE are single points on those structures. optB88-vdW is close kin to rev-vdW-DF2, so their agreement shows little, and RPBE has no dispersion, so it binds large fragments too weakly. A star marks what is adsorbed. Each fragment is alone in its cell on a clean face, where a film that grows is crowded and rough. Energies are electronic, with no zero-point energy unless they say so. Against 15 barriers of small molecules on Ru, Rh, Ir and NiAl, derived from measurements (three are those of functionals that match molecular beams, one of them RPBE), the mean absolute error was 0.41 eV (46% of the mean size) in rev-vdW-DF2, 0.50 (55%) in r²SCAN+rVV10, 0.35 (39%) in optB88-vdW and 0.16 (18%) in RPBE. On average rev-vdW-DF2 put the 7 from the gas 0.56 eV (77%) too low, the 5 splittings on the surface 0.29 eV (31%) too low and the 3 recombinations 0.28 eV (22%) too high. In rev-vdW-DF2, 29 differences between them of over 0.2 eV (0.87 on average) were 58% off, and 86% had the right sign. So rev-vdW-DF2 missed our pass mark (0.2 eV and 25%, with differences under 50% off and 85% right in sign). RPBE met it. Trends between faces are barely tested. No measured case had a halogen, a precursor or a large ligand, or was on Mo or a silicide. In all 26 whole reactions that were checked against tabulated enthalpies (of metal halides, carbonyls and RuO₄), all four methods put the way from the gaseous precursor to the film too far uphill, by a mean 1.6 to 1.9 eV a molecule (47% to 57% of the mean size). Their spread doesn't show this error, and how it's shared among the steps is unknown."], "members": [{"member": "MnP-type RhSi(011)", "note": "On the lowest proposed path DFT couldn't converge this step's saddle, so the barrier is only an estimate, which may be too high or too low. ", "r²SCAN+rVV10": 1.06, "optB88-vdW": 1.13, "RPBE": 1.33}, {"member": "Rh(100)", "note": "RhCp(CO)2* has a ring that lies on the slab, and holds its Rh by only one carbon, so it's well on the way to splitting. ", "rev-vdW-DF2": 1.05, "r²SCAN+rVV10": 1.13, "optB88-vdW": 1.0, "RPBE": 0.87}, {"member": "Rh(111)", "note": "On the lowest proposed path DFT couldn't converge this step's saddle, so the barrier is only an estimate, which may be too high or too low. Rh(CO)2* has a ligand that touches its Rh only by another atom than the usual C, which is 2.59 Å away. ", "optB88-vdW": 0.39, "RPBE": 0.69}, {"member": "Rh(211)", "note": "RhCp(CO)2* is 0.55 eV higher in rev-vdW-DF2 in the lowest pose found with no bond past the usual limit. ", "rev-vdW-DF2": 0.86, "r²SCAN+rVV10": 0.92, "optB88-vdW": 0.89, "RPBE": 0.88}, {"member": "RhAl(110)", "note": "On a rigid slab the saddle has no imaginary mode, so its lowest one is left out of the rates. ", "rev-vdW-DF2": 1.06, "r²SCAN+rVV10": 1.17, "optB88-vdW": 0.99, "RPBE": 1.19}]}]}